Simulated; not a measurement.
{"formula": "TiAl", "space_group": "P4/mmm", "property": "relaxed structure and ground state", "method": {"name": "r²SCAN+D4", "program": "dft", "in_general": "The crystal is relaxed with density functional theory in a plane-wave PAW code, using r²SCAN+D4, with spin. That is r²SCAN, a meta-GGA functional, with the D4 correction for dispersion forces. DFT starts from a learned potential's guess (PET-MAD or PET-OMat) where that lies near the starting structure, and from the starting structure too where the guess goes far. A few collinear magnetic orders are tried wherever a moment survives, and the relaxation keeps the starting symmetry unless such an order lowers it. All this is at 0 K, for perfectly ordered crystals, without zero-point energy, spin–orbit coupling or a Hubbard U. D4 adds an attraction between pairs of atoms, whose strength goes by their elements, their numbers of neighbours and their estimated charges, and a term for triples. For many elements the pairs' strength can change abruptly with the number of neighbours, which put steps of up to 40 meV per atom in the energies of their measured crystals as we scaled the cells. Such steps turned up with Be, Na, Mg, K, Ca, Cr, Mn, Fe, Co, Ni, Rb, Sr, Tc, Ru, Pd, In, Sn, Cs, Ba, Eu, Re, Os, Tl and Pb, though seldom with some of them. Smaller ones, of up to about 7 meV per atom, also turned up with some of the other elements, most often Mo and W."}, "values": {"volume_Å3_per_atom": 15.96, "density_g_per_cm3": 3.89, "formation_energy_eV_per_atom": -0.446, "band_gap_eV": 0.0, "magnetic_order": "antiferromagnetic", "net_spin_moment_μB_per_formula_unit": 0.0, "largest_atomic_spin_moment_μB": 0.32}, "structure": {"cell": {"a": 2.804, "c": 4.06}, "sites": [["Ti", "1a", 0, 0, 0], ["Al", "1d", 0.5, 0.5, 0.5]], "relaxed_in": "r²SCAN+D4", "starting_structure": "a calculated one from the Materials Project", "before_relaxation": {"space_group": "P4/mmm", "cell": {"a": 2.811, "c": 4.066}, "sites": [["Ti", "1a", 0, 0, 0], ["Al", "1d", 0.5, 0.5, 0.5]]}}, "notes_on_the_results": {"notes": ["Relaxed TiAl: space group P4/mmm, 2 atoms in the primitive cell, 15.96 Å³ per atom, 3.89 g/cm³", "Neighbours: Ti has 4 Ti at 2.80 Å and 8 Al at 2.84 Å [cuboctahedron]. Al has 4 Al at 2.80 Å and 8 Ti at 2.84 Å [cuboctahedron].", "Formation energy: −0.446 eV per atom, from ω-Ti (space group P6/mmm; r²SCAN+D4 puts this form 18 meV per atom lower than hcp Ti) and fcc Al (space group Fm-3m).", "Magnetism: undecided, since the lowest states are too close to rank with confidence. The results here are for one of them, which is antiferromagnetic, with no net moment. Spins are opposed in all of the Ti–Ti pairs at 2.80 Å and in none at 3.97 Å. The spins form alternating (111) layers, 1.8 Å apart. The moments within atomic spheres, whose radii are about 0.4 of each atom's shortest bond and so grow with it, are Ti ±0.32 μB. A first search missed these moments, which only some starts reach. DFT often gives such a metal moments that the real one lacks, so these may not be real.", "This is the lowest state found from eight collinear starts. On the structure relaxed from parallel spins, rougher runs with fewer k-points give the states these energies in meV per Ti, by the share of Ti–Ti pairs that are opposed: this order (all at 2.81 Å), −0.9; no moments, 0. With each relaxed and with the full k-points, this state lies 0.7 meV per Ti below the state without moments.", "Band gap (r²SCAN+D4): none, so it is a metal. The density of states at the Fermi level, averaged over about 0.1 eV, is 0.76 per eV per atom."]}, "run_times": {"this_calculation": ["r²SCAN+D4 single point, 11 runs: from 2 s (2 atoms, 1,694 k-points, light settings) to 62 s (2 atoms, 1,694 k-points, spin-polarised, light settings) on 4 vCPUs, summing to 3.0 min.", "r²SCAN+D4 relaxation, 4 runs (2 atoms): from 10 s (6,358 k-points, 3 steps) to 2.3 min (2,700 k-points, spin-polarised, 5 steps) on 4 vCPUs, summing to 3.5 min.", "r²SCAN+D4 relaxation (4 atoms, 3,456 k-points, spin-polarised, 5 steps): 35 s on 16 vCPUs (AMD EPYC).", "r²SCAN+D4 single point with band energies (4 atoms, 3,456 k-points, bands at 278 k-points, spin-polarised): 13 s on 16 vCPUs (Intel Xeon).", "Together these used 39 vCPU-minutes."]}}